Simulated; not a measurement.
{"formula": "Cr2Mn3Ga", "space_group": "P4/mmm", "property": "electric field gradients and quadrupole couplings", "method": {"name": "r²SCAN", "program": "dft", "known_error": "In our tests on 74 crystals, none a known magnet or with a U, 83 quadrupole couplings lay typically 10% from the measured ones, but small ones can be far off, and in four salts with nearly degenerate d orbitals Fe's Mössbauer splittings were mostly 1.6 to 3 times too large."}, "notes": ["The gradients are for atoms at rest. Vzz is the tensor's principal value of largest size. A coupling is the size of eQVzz/h, for the isotope's tabulated quadrupole moment Q (Stone, IAEA, INDC(NDS)-0833, 2021). A site's number counts its element's sites in the structure's order.", "The gradients are those of the magnetic state, whose order, uneven filling of the orbitals or slight distortion can give a site a gradient or an asymmetry that the structure's symmetry forbids. Where it makes a site's atoms differ, the largest is given. An NQR line leaves out the hyperfine field of that order, which would split it.", "The remaining notes are on the crystal's structure and ground state.", "r²SCAN puts the magnetic metals Cr, Fe and Co too low in energy beside many of their compounds, so one that has been made can seem unstable, most of all where that element is among its competing phases.", "r²SCAN can give a metal moments that are too large, or that the real one lacks, and can choose the wrong order.", "r²SCAN's large moments on Cr or Mn made several metals' volumes over 5% too large in our tests."], "caution": "Some of these results are doubtful; see the notes after them.", "structure": {"cell": {"a": 3.097, "c": 8.985}, "sites": [["Cr", "2g", 0, 0, 0.1686], ["Mn", "1c", 0.5, 0.5, 0], ["Mn", "2h", 0.5, 0.5, 0.3296], ["Ga", "1b", 0, 0, 0.5]], "relaxed_in": "r²SCAN", "starting_structure": "a calculated one from the Alexandria database"}, "values": {"sites": {"Cr": {"Vzz_1e21_V_per_m2": -0.16, "asymmetry": 0.0, "isotope": "53Cr", "quadrupole_coupling_size_MHz": 0.598, "highest_NQR_line_MHz": 0.299}, "Mn1": {"Vzz_1e21_V_per_m2": -0.47, "asymmetry": 0.0, "isotope": "55Mn", "quadrupole_coupling_size_MHz": 3.75, "highest_NQR_line_MHz": 1.12}, "Mn2": {"Vzz_1e21_V_per_m2": -1.14, "asymmetry": 0.0, "isotope": "55Mn", "quadrupole_coupling_size_MHz": 9.08, "highest_NQR_line_MHz": 2.72}, "Ga": {"Vzz_1e21_V_per_m2": -3.37, "asymmetry": 0.0, "Vzz_axis": "along c (towards a neighbouring Cr)", "isotope": "69Ga", "quadrupole_coupling_size_MHz": 13.9, "highest_NQR_line_MHz": 6.97}}}, "ground_state": {"method": "r²SCAN", "program": "dft", "energy_above_hull_meV_per_atom": 57, "magnetic_order": "ferrimagnetic"}, "notes_on_the_results": {"notes": ["By Löwdin's projections, Ga's p orbital along the axis of Vzz holds 1.09 electrons, and the two across it 0.88 each on average. These counts move charge from anions to cations, so they compare only between sites with like neighbours, and to about 0.03 electron. In our tests such counts followed large changes of a gradient, but not always those of about 10%.", "At Cr, Mn1 and Mn2, a coarser mesh of k-points may change the gradient by up to a quarter, or by 0.04 × 10²¹ V/m² where it is small."]}, "run_times": {"this_property": ["r²SCAN single point with electric field gradients, 2 runs (6 atoms, spin-polarised): 34 s (2,250 k-points) and 74 s (4,732 k-points) on 16 vCPUs (AMD EPYC).", "r²SCAN single point (6 atoms, 1,014 k-points, spin-polarised): 59 s on 4 vCPUs (AMD EPYC).", "Together these used 33 vCPU-minutes."]}}